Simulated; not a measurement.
{"formula": "BaScV2O8", "space_group": "P-3m1", "property": "plasma frequency and Fermi velocity", "method": {"name": "r²SCAN", "program": "The DFT code and BoltzTraP2 26.3.1", "known_error": "In our tests on 28 metals, its plasma frequencies missed the measured ones by 13% in the median and were mostly too high, most of all in the magnets Fe and FeSn, at 1.7 and 2.6 times the measured."}, "notes": ["BoltzTraP2 interpolated the bands from 375 irreducible k-points. The sums over the Fermi surface are at 300 K, without spin–orbit coupling. The plasma frequency is Drude's, unscreened. All electrons are taken to have one mean free path λ, which isn't calculated. Correlations that make electrons heavier are left out.", "These are the figures of the magnetic order that is given, and can change much with that order.", "The remaining notes are on the crystal's structure and ground state.", "r²SCAN can give a metal moments that are too large, or that the real one lacks, and can choose the wrong order."], "caution": "The crystal's structure or ground state is in some doubt; see the notes after the results.", "structure": {"cell": {"a": 5.589, "c": 7.33}, "sites": [["Ba", "1a", 0, 0, 0], ["Sc", "1b", 0, 0, 0.5], ["V", "2d", "1/3", "2/3", 0.2447], ["O", "2d", "1/3", "2/3", 0.0183], ["O", "6i", 0.1647, 0.8353, 0.3183]], "relaxed_in": "r²SCAN", "starting_structure": "a calculated one from the Alexandria database"}, "values": {"plasma_frequency_eV": 1.09, "rms_fermi_velocity_1e5_m_per_s": 1.3, "resistivity_times_mean_free_path_1e-16_ohm_m2": 56.9, "lowest_plasma_frequency_eV": 0.79, "highest_plasma_frequency_eV": 1.21, "resistivity_times_mean_free_path_along_best_axis_1e-16_ohm_m2": 47.6, "resistivity_times_mean_free_path_along_worst_axis_1e-16_ohm_m2": 93.8, "spin_polarisation_of_current_percent": -100}, "ground_state": {"method": "r²SCAN", "program": "dft", "energy_above_hull_meV_per_atom": 123, "magnetic_order": "ferromagnetic", "kind_of_order_is_decided_in_this_method": false}, "notes_on_the_results": {"notes": ["The plasma frequency is 1.21 eV in the ab plane and 0.79 along c, with a root mean square of 1.09.", "The resistivity times λ is 47.6 × 10⁻¹⁶ Ω m² in the ab plane and 93.8 along c, with a harmonic mean of 56.9.", "The mean plasma frequency is 0.01 eV for the majority spin and 1.09 eV for the minority spin, which add in squares. In these sums the two spins have 0.00 and 0.44 states per eV and atom. With one relaxation time, the current's spin polarisation is 100%, in favour of the minority spin.", "The remaining notes are on the crystal's structure and ground state.", "The magnetic order is undecided, since a rougher run with opposed spins, which are slight within the atomic spheres, ended near or below parallel spins and wasn't followed up.", "The ground state's Fermi level lies about 0.4 eV below a gap of about 3.4 eV, with 1 hole between them for every 12 atoms. The crystal's carriers and moments are those of holes in its anions' p bands. A functional without exact exchange spreads such holes too far, and so can a hybrid on the same symmetric structure. A real crystal would probably trap them, on single anions or in bonds between two, and not be a magnetic metal."]}, "run_times": {"this_property": ["r²SCAN single point with band energies, 5 runs (12 atoms, 525 k-points, spin-polarised): from 13 s (bands at 60 k-points) to 34 s (bands at 320 k-points) on 16 vCPUs (AMD EPYC), summing to 1.9 min.", "BoltzTraP2, band interpolation and Boltzmann transport, 3 runs (12 atoms, 10 bands): from 4 s (60 irreducible k-points) to 5 s (131 irreducible k-points) on 4 vCPUs (Intel Xeon), summing to 13 s.", "Together these used 32 vCPU-minutes."]}}